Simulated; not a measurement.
{"property": "capture of carriers at a defect's level", "host": "α-quartz SiO₂", "formula": "SiO2", "space_group": "P3_221", "defect": "Ge on a site of Si", "symbol": "Ge_Si", "level": "(0/-1)", "series": ["Capture at the levels of Ge_Si in α-quartz SiO₂", "Capture at the (0/-1) level of Ge_Si in α-quartz SiO₂, alone and with a neighbouring defect", "Capture at the (0/-1) level of defects on a site of Si in α-quartz SiO₂", "Capture at the (0/-1) level of Ge on a cation's site, in several hosts"], "method": "Every value is calculated by DFT, and not measured, in our plane-wave PAW DFT code. Each is under its method's name: the screened hybrid HSE06; DD-r²SCAN, which is r²SCAN with a share of 1/ε∞ = 0.417 of unscreened exact exchange; the middle-range hybrid HISS; or plain r²SCAN, whose gap is too narrow. The cell has 144 sites, on r²SCAN's lattice, with one mean-value k-point and smooth cutoffs centred on 510 eV (HSE06 and HISS) and 540 eV (DD-r²SCAN and r²SCAN). Each charge's start came from a search of many sites, shapes and spins in r²SCAN and HSE06, on an earlier build. HSE06 relaxed those starts. To find two states that a downhill path joins, one charge's structure is then given the other charge and relaxed. Each method relaxed both states at those spins, and followed each along the line through the minima, with closed shells kept unpolarised. Lower electronic states were searched for at both minima's structures, and not at the other points. The points take a looser SCF tolerance than the default, which moved a test's energy by under 0.2 meV. Where the carrier leaves its orbital on the defect, the difference of the two curves is extended as a straight line. Levels have Kumagai and Oba's correction (Phys. Rev. B 89, 195205), and count from that method's own band edges. The ions beyond the cell are added, as a second vibration that a point charge displaces, to the relaxation energies, Huang–Rhys factors, light, barriers and cross-sections. Cross-sections follow Alkauskas, Yan and Van de Walle (Phys. Rev. B 90, 075202), on each method's anharmonic curves. All take HSE06's electron–phonon coupling with the bands within 26 meV of the edge, uncorrected for the cell's charge, and a point charge's Sommerfeld factor at HSE06's harmonic mean mass. That analysis is by our own code. There is no spin–orbit coupling, dispersion term, vibrational entropy or narrowing of the gap by vibrations.", "lab_check": {"result": "This kind missed most of the marks that were set before it was compared with measurements. Only its levels passed. The figures are HSE06's, mostly for Si, Ge and GaN, and no gate oxide or silicon nitride was checked.", "levels": "Passed in HSE06 and DD-r²SCAN, and missed in the other two. 55 of 57 were found, and missed by 0.13 eV on average (10% of the gap), and by up to 0.67. DD-r²SCAN's missed by 0.13, HISS's by 0.18 and r²SCAN's by 0.28. Differences within a host missed by 0.14 eV, which is 90% of their mean size, though those over 0.2 eV had the right sign in 93% of pairs. The only three in oxides (Ga₂O₃ and ZnO) were all about 0.4 eV too shallow (34 to 71% of their depth). HSE06's gaps of GaN and AlN are 8% too narrow, and the other hybrids' 5 to 16% too wide. Oxides' gaps may be further off.", "relaxation_energies": "Missed. 20 were too large by 0.17 eV on average (53% of the measured mean), as an offset and not a factor, and the other hybrids' were larger still. In GaN about 0.07 eV of that comes from how the measured ones are defined. Changes within a host were good to 28%, and those over 0.1 eV had the right sign in 96% of pairs. Ten phonon energies were 37% too low, largely as they leave out the ions beyond the cell.", "light": "Missed. All 16 energies were too low, by 0.45 eV on average (17%; DD-r²SCAN's missed by 12% and HISS's by 11%) and by up to 1.3 in ZnO, though changes over 0.2 eV within a host all had the right sign. Ten widths in GaN were within 11% on average, but their order was unreliable.", "cross_sections": "Missed badly. 30 of 44 got a value. The 16 that release under three times their relaxation energy were off by a median factor of 10, and by up to 10⁵. The other 14 were off by a median factor of about 6,000, and by up to 10¹⁰ or more, nearly all too low, as were all 7 at attractive centres.", "barriers": "Missed. The cross-sections' own had a value for only 11, which missed by 0.02 eV on average, or as much as their size. Of the 16 classical barriers on the curves, 8 were under 0.1 eV, and the rest were 0.12 to 2.3 eV. So a high barrier or a small cross-section here doesn't show that the real capture is slow."}, "known_error": "A random sample, of 69 levels of 25 defects, was repeated in HSE06 in a cell about twice as large, at one k-point. In gaps over 2 eV the levels moved by 0.3% of the gap on average, the relaxation energies by 1.5% of their mean and the barriers by 5% of theirs. In narrower gaps those were 1.3%, 7% and 27%, the last mostly in a few cases. Cross-sections typically moved under twofold, but at worst by over 10⁵ (in Ge). By the later, fuller set of those repeats, about one in nine distances between the minima, and one in seven Huang–Rhys factors, moved by 10% or more. Searching 26 crossings in all coordinates changed their barriers by about 20% of their mean, and lowered 5 by over 0.1 eV. In a small cell, VASP's HSE06 repeated 172 sums of the two relaxation energies to 0.3% of their mean in the wider gaps, and to 0.5% in the narrower. In one more it ended in another electronic state, and was 55% higher. A barrier that rests on an extended curve is rough. Searching 61 defects again, with three times the random moves, found a lower state at 7 of their 183 stable charges (4%).", "definitions": "Q is the mass-weighted distance along the straight line from the higher charge's minimum (x = 0) to the lower's (x = 1). A charge's relaxation energy is its energy at the other's structure above its own minimum. Its phonon energy is from the cell's curvature along Q about that minimum, and its Huang–Rhys factor counts the phonons in its relaxation. A barrier on the curves is the least classical energy at which the two states meet, with the carrier at its band's edge. Tunnelling or a crossing off the line can make a real activation energy far lower, and a repulsive centre's field adds to it. Marcus's is (released − λ)²/4λ, for the mean relaxation energy λ, where the two are within twofold. A capture is inverted if it releases more than the final charge's relaxation energy. Light's energies are vertical ones, between the level and that band's edge. They're given where they lie in the gap and both charges keep the carrier on the defect, and don't show that it glows. A width is at half height, for a Gaussian. It takes one vibration along the line for all those in the cell, and so is narrower than they would give wherever soft and stiff ones both take part. A cross-section is for direct capture by many phonons alone, into one final structure, and is the coefficient over √(3kT/m), with the density-of-states mass. It leaves out capture through excited or hydrogen-like states, other vibrations, Auger capture and light, so a real one can be far larger. The carrier is taken to be in its band, though many oxides trap holes by themselves. A host's atom between the sites, with an empty site beside it, has sometimes just swung aside by about 1 Å, with its bonds whole. A small v is a vacancy.", "notes_with_values_in_HSE06_unless_they_name_another_method": ["Some of these results are doubtful; see the notes after them."], "band_gap_eV": {"HSE06": 7.82, "DD-r²SCAN": 10.58, "HISS": 8.97, "r²SCAN": 6.61}, "level_above_valence_band_eV": {"HSE06": 7.22, "DD-r²SCAN": 9.15, "HISS": 8.18, "r²SCAN": 6.18}, "distance_between_the_minima_u½Å": {"HSE06": 5.44, "DD-r²SCAN": 5.76, "HISS": 5.7, "r²SCAN": 5.44}, "longest_move_of_an_atom_Å": {"HSE06": 0.74, "DD-r²SCAN": 0.77, "HISS": 0.76, "r²SCAN": 0.74}, "part_of_each_relaxation_energy_from_ions_beyond_the_cell_eV": 0.33, "states": [{"charge": 0, "net_spin_μB": 0, "structure_in_HSE06": "One Ge lies on a 4-fold site of Si, with 4 O at 1.72 to 1.73 Å.", "relaxation_energy_eV": {"HSE06": 2.77, "DD-r²SCAN": 3.07, "HISS": 3.03, "r²SCAN": 2.68}, "phonon_energy_meV": {"HSE06": 28, "DD-r²SCAN": 28, "HISS": 28, "r²SCAN": 28}, "Huang_Rhys_factor": {"HSE06": 89.0, "DD-r²SCAN": 99.0, "HISS": 98.0, "r²SCAN": 87.0}}, {"charge": -1, "net_spin_μB": 1, "structure_in_HSE06": "One Ge lies on a 4-fold site of Si, with 4 O at 1.80 to 1.92 Å.", "relaxation_is_a_rough_one_from_an_extended_curve_in": "HSE06, DD-r²SCAN, HISS and r²SCAN", "relaxation_energy_eV": {"HSE06": 2.29, "DD-r²SCAN": 3.02, "HISS": 2.81, "r²SCAN": 2.61}, "phonon_energy_meV": {"HSE06": 32, "DD-r²SCAN": 33, "HISS": 33, "r²SCAN": 31}, "Huang_Rhys_factor": {"HSE06": 65.0, "DD-r²SCAN": 84.0, "HISS": 79.0, "r²SCAN": 76.0}}], "electron_capture": {"reaction": "Ge_Si(0) + e⁻ → Ge_Si(-1)", "centre": "neutral", "energy_released_eV": {"HSE06": 0.6, "DD-r²SCAN": 1.43, "HISS": 0.79, "r²SCAN": 0.43}, "barrier_rests_on_an_extended_curve_in": "HSE06, DD-r²SCAN, HISS and r²SCAN", "Marcus's_barrier_eV": {"HSE06": 0.37, "DD-r²SCAN": 0.21, "HISS": 0.39, "r²SCAN": 0.47}, "absorbed_light_that_frees_the_carrier_eV": {"HSE06": 3.38, "DD-r²SCAN": 4.5, "HISS": 3.83, "r²SCAN": 3.1}, "direct_multiphonon_cross_section_at_300_K_cm²": {"HSE06": 8.4e-20, "DD-r²SCAN": 3.9e-17, "HISS": 1.7e-20, "r²SCAN": 2.6e-21}, "its_range_among_the_hybrids_in_decades": 3.4, "in_HSE06": {"coupling_eV_per_u½Å": 0.11, "coupling_taken_at": "Ge_Si(-1)", "Sommerfeld_factor_at_300_K": 1.0, "coefficient_at_300_K_cm³_per_s": 1.4e-12, "cross_section_cm²": {"150 K": 2e-24, "450 K": 5.2e-18}, "its_activation_energy_near_300_K_eV": 0.31}}, "hole_capture": {"reaction": "Ge_Si(-1) + h⁺ → Ge_Si(0)", "centre": "attractive", "energy_released_eV": {"HSE06": 7.22, "DD-r²SCAN": 9.15, "HISS": 8.18, "r²SCAN": 6.18}, "barrier_on_the_curves_eV": {"HSE06": "over 2.5", "DD-r²SCAN": "over 2.5", "HISS": "over 2.5"}, "Marcus's_barrier_eV": {"HSE06": 2.17, "DD-r²SCAN": "over 2.5", "HISS": 2.36, "r²SCAN": 1.18}, "emitted_light_eV": {"HSE06": 4.45, "DD-r²SCAN": 6.08, "HISS": 5.15, "r²SCAN": 3.5}, "its_width_at_0_K_eV": {"HSE06": 0.73, "DD-r²SCAN": 0.75, "HISS": 0.75, "r²SCAN": 0.71}, "doubts_on_the_cross_section": "An attractive centre often captures much faster through its hydrogen-like states.", "direct_multiphonon_cross_section_at_300_K_cm²": {"HSE06": "under 1e-24", "DD-r²SCAN": "under 1e-24", "HISS": "under 1e-24", "r²SCAN": "under 1e-24"}, "in_HSE06": {"coupling_eV_per_u½Å": 0.015, "coupling_taken_at": "Ge_Si(-1)", "Sommerfeld_factor_at_300_K": 63.0}}, "agreement_between_methods": {"the_level_lies": {"in the gap's upper half": "HSE06, DD-r²SCAN, HISS and r²SCAN"}, "the_lower_barrier_on_the_curves_is": {"the electron's": "HSE06, DD-r²SCAN, HISS and r²SCAN"}, "the_electron's_capture_is": {"not inverted": "HSE06, DD-r²SCAN, HISS and r²SCAN"}, "the_hole's_capture_is": {"inverted": "HSE06, DD-r²SCAN, HISS and r²SCAN"}, "range_of_λ_among_the_hybrids_as_percent_of_its_mean": 18}, "atoms_in_HSE06": {"orbital_that_takes_the_carrier": "By Löwdin's projections at x = 0.43 and one k-point, which can make like atoms differ, it has 38% on Ge1 (mostly s), 12% on O4 (mostly p) and 10% on O1 (mostly p), and 7% on the half of the atoms that is furthest from the defect.", "bonds_and_near_distances_that_change_most_Å_from_0_to_-1": ["O4–Ge1 1.726 → 1.916", "O1–Ge1 1.720 → 1.880", "O3–Ge1 1.726 → 1.809", "O2–Ge1 1.721 → 1.799", "Si2–O3 1.611 → 1.579", "Si1–O2 1.614 → 1.586"], "columns": "atom | place at x = 0, in Å from the defect's middle | move to x = 1, in Å | moments at x = 0 and 1, in μB | Bader charges likewise", "nearest_atoms": ["Ge1 | 0.00 0.00 0.00 | -0.19 0.18 0.03 | 0.00 0.43 | 2.65 1.99", "O1 | -0.57 1.50 -0.62 | 0.48 0.13 -0.55 | 0.00 0.18 | -1.50 -1.50", "O2 | 1.58 0.27 0.61 | -0.06 0.02 -0.04 | 0.00 0.03 | -1.50 -1.53", "O3 | 0.01 -1.17 -1.27 | -0.06 0.01 0.09 | 0.00 0.03 | -1.50 -1.54", "O4 | -1.01 -0.58 1.28 | 0.05 -0.28 0.16 | 0.00 0.19 | -1.50 -1.50", "Si1 | 2.50 -0.29 1.82 | -0.07 0.03 -0.07 | 0.00 0.00 | 3.35 3.34", "Si2 | 1.00 -2.31 -1.83 | -0.07 0.05 0.07 | 0.00 0.01 | 3.35 3.34", "O5 | -0.59 2.61 -3.01 | -0.27 0.15 -0.32 | 0.00 0.01 | -1.68 -1.68"]}, "curves_in_HSE06": {"columns": "x | Q in u½Å | the cell's energy in eV above its own minimum, of Ge_Si(0) | of Ge_Si(-1). Brackets mark a point that the curve leaves out, as one charge's electrons are changing their state there or before it, and a dash one that wasn't obtained.", "points": ["-0.83 | -4.52 | 2.625 | (3.576)", "-0.63 | -3.45 | 1.427 | (2.444)", "-0.44 | -2.38 | 0.631 | (1.688)", "-0.23 | -1.26 | 0.163 | (1.238)", "0.00 | 0.00 | 0.000 | (1.052)", "0.14 | 0.78 | 0.054 | (1.031)", "0.29 | 1.56 | 0.210 | (0.988)", "0.43 | 2.33 | 0.460 | 0.821", "0.57 | 3.11 | 0.805 | 0.546", "0.71 | 3.89 | 1.248 | 0.269", "0.86 | 4.67 | 1.793 | 0.072", "1.00 | 5.44 | 2.443 | 0.000", "1.20 | 6.55 | 3.539 | 0.154", "1.40 | 7.61 | 4.786 | 0.601", "1.61 | 8.76 | 6.300 | 1.389", "1.84 | 10.01 | 8.136 | 2.578"]}, "host_crystal": {"primitive_cell_Å": ["4.9192 0.0000 0.0000", "-2.4596 4.2602 0.0000", "0.0000 0.0000 5.4160"], "supercell_matrix": [[-2, 1, 0], [-2, -3, 0], [2, 1, 2]], "nearest_image_Å": 13, "means_over_directions_in_r²SCAN": {"optical_permittivity": 2.4, "static_permittivity": 4.5, "mean_longitudinal_optical_phonon_meV": 124}, "masses_of_one_band_and_valley_in_HSE06": {"electron": {"density_of_states": 0.49, "harmonic_mean": 0.49}, "hole": {"density_of_states": 4.2, "harmonic_mean": 3.0}}}, "notes_on_the_results": {"notes_with_values_in_HSE06_unless_they_name_another_method": ["The search for starts, in HSE06 or r²SCAN, met a state well under its own lowest Ge_Si(-1), at this charge or another, in which the host had rearranged further or another defect had formed. That state wasn't taken as a start.", "In HSE06, DD-r²SCAN, HISS and r²SCAN an atom moves by over 0.6 Å, so one straight vibration describes the change only roughly.", "A level that involves a strongly relaxed state can depend on the cell. "]}, "run_times": ["HSE06 relaxation and search for lower electronic states in our DFT code, 3 runs (144 atoms): 19 to 22 s each on one H200.", "HSE06 in our DFT code: both charges' relaxations, the points of both curves, and the searches for lower electronic states (144 atoms): 147 s on one H200.", "HSE06 relaxation of the perfect supercell, and band edges in the primitive cell, in our DFT code (144 atoms): 15 s on one H200.", "HSE06 electron–phonon couplings with the band edges in our DFT code (144 atoms): 75 s on one H200.", "DD-r²SCAN in our DFT code: both charges' relaxations, the points of both curves, and the searches for lower electronic states (144 atoms): 203 s on one H200.", "DD-r²SCAN relaxation of the perfect supercell, and band edges in the primitive cell, in our DFT code (144 atoms): 14 s on one H200.", "HISS in our DFT code: both charges' relaxations, the points of both curves, and the searches for lower electronic states (144 atoms): 278 s on one H200.", "HISS relaxation of the perfect supercell, and band edges in the primitive cell, in our DFT code (144 atoms): 24 s on one H200.", "r²SCAN in our DFT code: both charges' relaxations, the points of both curves, and the searches for lower electronic states (144 atoms): 309 s on 32 vCPUs (AMD EPYC).", "r²SCAN relaxation of the perfect supercell, and band edges in the primitive cell, in our DFT code (144 atoms): 10 s on 32 vCPUs (AMD EPYC)."]}